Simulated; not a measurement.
{"formula": "MnNiSb4", "space_group": "P2/m", "property": "magnetic ground state among collinear orders", "method": {"name": "r²SCAN", "program": "dft", "known_error": "On metals of V to Ni other than oxides and halides in our tests, it told rightly whether a magnet has a net moment or is an antiferromagnet in 82 of 96, made strong magnets' net moments 14% too large on average, and gave moments to 13 of 22 that have no magnetic order. Its competing phases and elements may have used any of our builds. Put on one zero, their energies agreed within 0.13 meV per atom in nine of ten, but about one magnetic run in fifty ended in another state."}, "notes": ["The moments are spins alone, and a site's is that within a sphere whose radius is about 0.4 of its atom's shortest bond.", "A label such as Sb1 counts that element's sites, in the structure's order.", "The values with spin–orbit coupling rest on a further run, with no atom moved and the spins started along c. All the others leave it out.", "Plain r²SCAN's moments in the antiferromagnetic metals that we tested were about right where the measured ones are large, but 1 to 2 μB too high where those are about 2 μB or less. Plain r²SCAN also gives moments, small or large, to many metals that have no magnetic order."], "caution": "Some of these results are doubtful; see the notes after them.", "structure": {"cell": {"a": 5.452, "b": 3.818, "c": 6.527, "beta": 90.18}, "sites": [["Mn", "1a", 0, 0, 0], ["Ni", "1h", 0.5, 0.5, 0.5], ["Sb", "2m", 0.2175, 0, 0.3742], ["Sb", "2n", 0.3036, 0.5, 0.852]], "relaxed_in": "r²SCAN", "starting_structure": "a calculated one from the Open Quantum Materials Database"}, "values": {"magnetic_order": "antiferromagnetic", "kind_of_order_is_decided_in_this_method": true, "net_moment_μB_per_formula_unit": 0.0, "site_moments_μB": {"Mn": [3.47, -3.47], "Ni": [0.05, -0.05], "Sb1": [0.06, -0.06], "Sb2": [0.09, -0.09]}, "with_spin_orbit": {"sizes_of_spin_moments_μB": {"Mn": 3.46}}, "without_it_on_the_same_k_points": {"sizes_of_spin_moments_μB": {"Mn": 3.46}}, "list_of_orders": [{"order": "the ground state's order (spins opposed in none of the Mn–Mn pairs at 3.85 Å, all at 5.40 Å and all at 6.53 Å)", "energy_meV_per_magnetic_atom": -68}, {"order": "spins opposed in all of the Mn–Mn pairs at 3.85 Å, none at 5.40 Å and all at 6.53 Å", "energy_meV_per_magnetic_atom": -22}, {"order": "spins opposed in none of the Mn–Mn pairs at 3.85 Å, all at 5.40 Å and none at 6.53 Å", "energy_meV_per_magnetic_atom": -14.9}, {"order": "parallel spins", "energy_meV_per_magnetic_atom": 0}]}, "ground_state": {"method": "r²SCAN", "program": "dft", "energy_above_hull_meV_per_atom": 51}, "notes_on_the_results": {"notes": ["By their coarse meshes of k-points, the list's energies can be several meV off.", "Spins are parallel out to 3.82 Å, and opposed in all of the Mn–Mn pairs at 5.45 Å and in all at 6.53 Å. The spins form alternating (1 0 −1) layers, 4.2 Å apart.", "This is the lowest state found from 12 collinear starts. The list's distances and energies, per Mn, are from rougher runs with fewer k-points, on the structure relaxed from parallel spins. With the two compared states relaxed and with the full k-points, this state lies 71 meV per Mn below parallel spins. The list leaves out further states, from +2.3 up."]}}